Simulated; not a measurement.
{"formula": "MoFeP2", "space_group": "P6_3/mmc", "property": "optical response and colour of a metal", "method": {"name": "r²SCAN", "program": "dft", "known_error": "In our tests on 21 metals, its reflectance near 633 nm missed the measured one by 4 percentage points in the median, but by 19 to 28 in copper, TiN and AuAl₂, and in an earlier test by 38 in VN."}, "notes": ["The spectrum is that of independent particles, without local fields or spin–orbit coupling. The free electrons' damping isn't calculated, but taken as 0.1 eV. The transitions between bands are smeared by 0.1 eV, and their lifetimes, which would smooth peaks and dips, are left out.", "A reflectance is a flat surface's at normal incidence, and the colour is that of its mirror reflection in daylight. They and ε are means over polarisations. The film is free-standing and has that mean ε, and the sunlight is AM1.5G. The sphere is far smaller than the wavelength, and a value for a range is a mean over photon energy. The dip is the lowest clear local minimum from 390 to 750 nm, and its place is only rough.", "These are the figures of the magnetic order that is given, and can change much with that order. The plasma energy and colour can be far off if the moments are false.", "The lowest plasmon is taken as the first energy at which ε₁ rises through zero with an ε₂ under 2, or under 5 if that zero is sharp. The strongest peak of energy loss can lie far higher. Over 8 eV ε₁ often grazes zero, so the plasmon can be many eV wide, and another zero could have counted. Its energy hasn't been tested against measurement.", "The remaining notes are on the crystal's structure and ground state.", "r²SCAN puts the magnetic metals Cr, Fe and Co too low in energy beside many of their compounds, so one that has been made can seem unstable, most of all where that element is among its competing phases.", "r²SCAN can give a metal moments that are too large, or that the real one lacks, and can choose the wrong order."], "values": {"unscreened_plasma_energy_of_free_electrons_eV": 3.18, "least_unscreened_plasma_energy_over_polarisations_eV": 2.03, "polarisation_of_plasmon_and_onset": "across c", "lowest_plasmon_eV": 22.39, "interband_onset_eV": null, "reflectance_percent": {"450 nm": 48, "550 nm": 43, "633 nm": 46, "650 nm": 46}, "permittivity_at_633_nm": {"ε1": 8.9, "ε2": 16}, "dip_in_reflectance": {"wavelength_nm": 540, "reflectance_percent": 43}, "interband_ε2": {"0.5 eV": 52, "0.75 eV": 34, "1 eV": 17, "1.25 eV": 17, "1.5 eV": 19, "2 eV": 16, "3 eV": 17, "5 eV": 13}, "colour_CIELAB": {"L*": 72, "a*": 3, "b*": -3, "C*": 4}, "sunlight_absorbed_by_an_opaque_piece_percent": 51, "daylight_through_a_10_nm_film_percent": 27, "width_of_hyperbolic_range_eV": 0.0, "absorption_of_a_small_sphere_in_water_um2_per_um3": {"400 to 700 nm": 11, "700 to 1350 nm": 5.4}, "mean_interband_ε2_from_800_to_2500_nm": 26}, "structure": {"cell": {"a": 3.24, "c": 11.803}, "sites": [["Mo", "2b", 0, 0, 0.25], ["Fe", "2a", 0, 0, 0], ["P", "4f", "1/3", "2/3", 0.1164]], "relaxed_in": "r²SCAN", "starting_structure": "a calculated one from the Alexandria database"}, "ground_state": {"method": "r²SCAN", "program": "dft", "energy_above_hull_meV_per_atom": 43, "magnetic_order": "antiferromagnetic"}, "notes_on_the_results": {"notes": ["The free electrons' plasma energy is 3.18 eV (3.6 across c and 2.0 along c). The plasmon is given for light polarised across c, where the crystal conducts best. That polarisation's ε₁ first rises through zero at 0.97 eV, but with an ε₂ of 17 that is too damped to count as a plasmon. The lowest zero that is sharp, or has little loss, is the plasmon at 22.39 eV.", "Up to 8 eV, the mean ε₂ of the transitions between bands has local peaks of 53 at 0.5 eV, 19 at 2.8 eV and 15 at 5.8 eV. For light polarised across c, the ε₂ of the transitions between bands is already over 1 at 0.3 eV, the lowest energy that is looked at, so no onset is given. A clear window, in which it stays under 1 just above the plasmon, is looked for only where the plasmon lies under 5 eV.", "At 633 nm, depending on the polarisation, it reflects 46% across c and 44% along c, a contrast of 2 points.", "Between 0.5 and 5 eV, a small sphere of it in water absorbs with its most prominent peak at 1.03 eV, where its cross-section for each volume is 5.7 μm² per μm³ and ε is 3.4 + 15i for the polarisation that absorbs most. By 5 eV that cross-section has risen further, to 29. The sphere's plasmon needs ε₁ near −3.5 and a small ε₂.", "From 5.71 eV to 6.52 eV, ε₁ is negative for one polarisation and positive for another, and that is the widest of several such stretches. But to count as hyperbolic it has to be larger in size than ε₂ in both, and no such range is 0.05 eV wide. Within that stretch it comes nearest at 5.82 eV, where ε is 2.3 + 14i across c and −2.8 + 18i along c."]}, "run_times": {"this_property": ["r²SCAN single point with independent-particle optics (8 atoms, 1,125 k-points, 96 bands, k·p interpolation between the k-points, spin-polarised): 60 s on 16 vCPUs (AMD EPYC)."]}}